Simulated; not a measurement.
{"formula": "BaCe2O4", "space_group": "Pnma", "property": "magnetic ground state among collinear orders", "method": {"name": "r²SCAN+U (U = 1 eV on Ce)", "program": "dft", "known_error": "On oxides and halides of Ce and uranium we have tested it on only two measured magnets, which are too few to give its error."}, "notes": ["The moments are spins alone, and a site's is that within a sphere whose radius is about 0.4 of its atom's shortest bond.", "A label such as Ce1 counts that element's sites, in the structure's order.", "The electrons with a U may settle in several states, and this is the lowest that a search found in this cell. The moment on Ce is the spin alone, without the orbital moment, which opposes the spin and is usually larger.", "In our tests on UO₂, CeO₂ and CeF₃, the gap in r²SCAN+U was about 1 to 3 eV too narrow (against the measured gaps in Chen and Kaltsoyannis, J. Phys. Chem. C 126, 11426, 2022; Lukens et al., Chemical Science, 2023; and Itoh et al., Journal of Luminescence, 2009)."], "caution": "Some of these results are doubtful; see the notes after them.", "values": {"magnetic_order": "ferromagnetic", "kind_of_order_is_decided_in_this_method": false, "net_moment_μB_per_formula_unit": 2.0, "magnetisation_T": 0.19, "site_moments_μB": {"Ce1": 0.92, "Ce2": 0.93}, "list_of_orders": [{"order": "spins opposed in all of the Ce1–Ce1 pairs at 3.64 Å, all of the Ce1–Ce2 pairs at 6.01 Å and half at 6.28 Å", "energy_meV_per_magnetic_atom": -0.5}, {"order": "spins opposed in all of the Ce1–Ce1 pairs at 3.64 Å, none of the Ce1–Ce2 pairs at 6.01 Å and none at 6.28 Å", "energy_meV_per_magnetic_atom": -0.5}, {"order": "spins opposed in all of the Ce1–Ce1 pairs at 3.64 Å, none of the Ce1–Ce2 pairs at 6.01 Å and half at 6.28 Å", "energy_meV_per_magnetic_atom": -0.5}, {"order": "parallel spins", "energy_meV_per_magnetic_atom": 0}]}, "structure": {"cell": {"a": 10.675, "b": 3.645, "c": 12.57}, "sites": [["Ba", "4c", 0.249, 0.25, 0.1472], ["Ce", "4c", 0.0766, 0.25, 0.8878], ["Ce", "4c", 0.0795, 0.25, 0.3874], ["O", "4c", 0.0706, 0.25, 0.5765], ["O", "4c", 0.2878, 0.25, 0.8256], ["O", "4c", 0.3768, 0.25, 0.5181], ["O", "4c", 0.4857, 0.25, 0.2834]], "relaxed_in": "r²SCAN+U (U = 1 eV on Ce)", "starting_structure": "a calculated one from the Materials Project"}, "ground_state": {"method": "r²SCAN+U", "program": "dft", "energy_above_hull_meV_per_atom": 0}, "notes_on_the_results": {"notes": ["By their coarse meshes of k-points, the list's energies can be several meV off.", "The lowest orders that were compared lie within 1 meV per magnetic atom of each other, so in this method the crystal would order only below about 10 K, if at all, unless other pairs of spins couple more strongly.", "Learned potentials relaxed some other structures of this formula and put them higher, and DFT didn't calculate them, so one may still be lower.", "The magnetic order is undecided, since the lowest states are too close to rank with confidence. One of them has opposed spins and no net moment, and the values are for another.", "No state is clearly lower than this one, of those found from 54 collinear starts. The list's distances and energies, per Ce, are from rougher runs with fewer k-points, on the structure relaxed from parallel spins. With the full k-points, and relaxed only where that promised a gain, the best other state lies 0.5 meV per Ce lower. That is so slight that parallel spins are shown by convention. The gap depends on the order: in r²SCAN+U and on the same k-points, another state, with opposed spins and no net moment, has a gap that is 0.12 eV wider. The list leaves out further states, from −0.5 up."]}}